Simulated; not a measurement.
{"formula": "Na2PdBr6", "space_group": "P2_1/c", "property": "spin–orbit splittings at the band edges", "method": {"name": "r²SCAN with spin–orbit coupling", "program": "dft", "known_error": "In our tests on 11 semiconductors with no atom heavier than tellurium, r²SCAN's split-off energies were typically 5% under the measured ones (in Carrier and Wei, arXiv:cond-mat/0403409), while its gaps are usually too narrow, and its spin splittings have had only one test against measurement (Sakano et al., arXiv:1205.3005)."}, "notes": ["The bands, and so the gap, were made self-consistent with spin–orbit coupling, with no atom moved.", "The crystal has an inversion, which with time reversal keeps every level twofold, so no band's spins are split.", "Coordinates of k are in the reciprocal axes of the conventional cell.", "The remaining notes are on the crystal's structure and ground state.", "In our tests on compounds of Rh, Ir, Pd, Pt or Au with oxygen or a halogen, the gap in r²SCAN+rVV10 was typically 30 to 50% narrower than HSE06's, which may itself be too wide."], "values": {"r²SCAN_gap_without_the_coupling_eV": 1.26, "r²SCAN_gap_with_the_coupling_eV": 1.12, "valence_top_at": "Γ", "conduction_bottom_at": "zone-boundary point k = (0.5, 0.5, −0.5)", "valence_spin_splitting_meV": 0, "valence_spin_splitting_coefficient_α_eV_Å": 0, "conduction_spin_splitting_meV": 0, "conduction_spin_splitting_coefficient_α_eV_Å": 0}, "structure": {"cell": {"a": 6.798, "b": 7.07, "c": 11.873, "beta": 124.11}, "sites": [["Na", "4e", 0.2892, 0.0923, 0.7591], ["Pd", "2a", 0, 0, 0], ["Br", "4e", 0.1349, 0.0113, 0.2427], ["Br", "4e", 0.2288, 0.7026, 0.0458], ["Br", "4e", 0.3517, 0.1911, 0.0554]], "relaxed_in": "r²SCAN+rVV10", "starting_structure": "a calculated one from the Open Quantum Materials Database"}, "ground_state": {"method": "r²SCAN+rVV10", "program": "dft", "energy_above_hull_meV_per_atom": 0, "magnetic_order": "none"}, "notes_on_the_results": {"notes": ["Without the coupling, neither edge is a threefold level that lies clear of the other bands, so no split-off energy is given."]}, "run_times": {"this_property": ["r²SCAN single point (18 atoms, 24 k-points): 16 s on 4 vCPUs (AMD EPYC).", "r²SCAN single point (18 atoms, 90 k-points): 12 s on 16 vCPUs (Intel Xeon).", "r²SCAN single point with band energies, 3 runs (18 atoms, 24 k-points): from 11 s (bands at 71 k-points) to 11 s (bands at 20 k-points) on 16 vCPUs, summing to 33 s.", "r²SCAN+SOC single point with band energies (18 atoms, 24 k-points, with a search for the band edges over many further k-points): 18 s on 16 vCPUs (AMD EPYC).", "Together these used 18 vCPU-minutes."]}}